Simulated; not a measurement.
{"formula": "Tl3Mn2SnF9", "space_group": "P-3m1", "property": "band gap", "method": {"name": "HSE06, without phonons or spin–orbit coupling, but for the values that name the coupling", "program": "dft", "known_error": "In our tests on 44 magnetic insulators of 3d metals, HSE06 missed the measured gap, mostly an edge of absorption, by 0.7 eV on average, and was usually too wide."}, "notes": ["Excitations within a partly filled d shell can absorb light far below this gap.", "That is with the moments along c, and is only an estimate, since a magnet's band edges may be other states in the two methods.", "The remaining notes are on the crystal's structure and ground state.", "r²SCAN+U can choose the wrong magnetic order, or give one to a crystal that really has none."], "values": {"band_gap_eV": 3.26, "gap_type": "indirect", "valence_top_at": "K", "conduction_bottom_at": "H", "least_direct_gap_eV": 3.34, "least_direct_gap_at": "H", "band_gap_with_spin_orbit_eV": 2.99, "sizes_of_the_largest_moments_within_atomic_spheres_μB": {"Mn": 4.23}}, "structure": {"cell": {"a": 6.123, "c": 7.779}, "sites": [["Tl", "1a", 0, 0, 0], ["Tl", "2d", "1/3", "2/3", 0.3047], ["Mn", "2d", "1/3", "2/3", 0.8445], ["Sn", "1b", 0, 0, 0.5], ["F", "3e", 0.5, 0, 0], ["F", "6i", 0.1715, 0.8285, 0.6918]], "relaxed_in": "r²SCAN+U (U = 1.7 eV on Mn)", "starting_structure": "a calculated one from the Alexandria database"}, "ground_state": {"method": "r²SCAN+U", "program": "dft", "energy_above_hull_meV_per_atom": 59, "band_gap_eV": 2.44, "band_gap_with_spin_orbit_eV": 2.17, "magnetic_order": "antiferromagnetic"}, "notes_on_the_results": {"notes": ["The gap with spin–orbit coupling is HSE06's, less the 0.27 eV that the coupling takes from the gap in r²SCAN+U on this structure."]}, "run_times": {"this_property": ["HSE06 single point with band energies (15 atoms, 36 k-points, bands at 2 k-points, spin-polarised): 84 s on 16 vCPUs (Intel Xeon)."]}}